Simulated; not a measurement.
{"material": "Hf on Cd₂SeTe(001)", "family": "semiconductors under one contact", "design": {"semiconductor": "Cd2SeTe", "face": "(001)", "contact": "Hf"}, "name": "Hf on Cd₂SeTe(001)", "semiconductor": "Cd2SeTe", "semiconductor_face": "(001)", "contact": "Hf", "contact_structure": "hcp", "contact_space_group": "P6_3/mmc", "spin": "none, so any magnetic order is left out", "terminating_element": null, "segregated_element": null, "method": "Periodic cells of alternating semiconductor and contact, each with two interfaces and its own orientation of the contact, which takes the strain. The learned potential PET-MAD chose each cell's endings and arrangement. Our DFT code then relaxed all but the semiconductor's middle in r²SCAN (PAW, 480 eV). A barrier joins r²SCAN's Fermi level to the bulk's HSE06 band edges through the electrostatic potential in that middle, with spin–orbit coupling in the valence edge. It and the interface energy are means of the cell's two interfaces. The interface energy is against the bulk semiconductor and the strained contact, whose strain energy is the learned potential's, at the chemical potentials given, which are in the middle of any range that is left free, and against the pure element for any added atoms. That with no reservoir has each cell at the potentials that favour it least, of those that the two crystals allow with the difference between the two mixed elements held as given. A relaxation has settled once its forces are under 0.12 eV/Å and the next step promises under 0.03 eV, or once they are under 0.35 eV/Å and two steps have gained under 0.03 eV.", "check_against_measurements": {"summary": "The calculated electron barriers were compared with 84 published values, for cleanly laid metals and a few silicides on 16 semiconductors, and their difference between two semiconductors under one contact was 0.42 eV off (root mean square), or 0.38 eV without two partly finished cases. Diamond, SiC, GaN and ZnO were then set aside, as their barriers had been 0.6 to 1.2 eV off in separate checks of changing the contact, and on the other eleven it was 0.30 eV off, against 0.58 eV for predicting none, with barriers that were 0.16 eV too low on average, and nearly 0.4 eV on ZnS, ZnTe and CdTe. The difference between two contacts on one III–V crystal was worse than predicting none, and so was that between two nitrides or other such compounds on Si or Ge. On Ge, counting a later comparison, six of the seven contacts that were calculated under 0.35 eV measure 0.49 to 0.60. The ordered alloys, InAs, GaSb, AlSb, AlP, BP, BAs, BeTe, CdSe, the polar faces of CdS, compound contacts on any of these but Si and Ge, hole barriers, interface energies and the effect of changing the face are unchecked.", "properties": {"electron barrier": {"bar": "missed, with an error in a change of 0.42 eV, against a bar of 0.40 and 1.50 for predicting no change, once two partly finished cases are counted", "least_change_taken_as_resolved": "0.45 eV"}}, "failed": {"a barrier's change between two contacts on one III–V crystal": "an error in a change of 0.22 eV, against a bar of 0.40 and 0.17 for predicting no change", "a barrier's change between two nitrides or other such compounds on Si or Ge": "an error in a change of 0.36 eV, against a bar of 0.40 and 0.26 for predicting no change"}}, "notes": ["every interface is clean and at 0 K; the search lets the outer 3 to 4 Å of each crystal mix, which for a reactive metal can take up most or all of the contact, as that may be only 11 Å thick", "the search is short and can miss the lowest arrangement, and the barriers have no image lowering or band bending", "the k-mesh is shifted to leave out the zone's centre, so states at a band's very edge aren't sampled; a negative barrier means that the Fermi level lies in the band, and its size is rough", "VASP supplied the band edges' small steps from the k-mesh to the true extrema, and the spin–orbit shift", "the two mixed elements' chemical potentials differ as the energies of formation of CdSe and CdTe do, or as nearly as the contact allows", "Cd₂SeTe is an ordered crystal, which stands for the alloy with equal parts", "a parent compound's calculated gap is 0.2 to 0.4 eV too narrow, so this crystal's is probably narrower than the real alloy's"], "caution": "Some of these results are doubtful; see the notes after them.", "electron_barrier_eV": -0.05, "hole_barrier_eV": 1.15, "hse06_band_gap_eV": 1.1, "interface_energy_J_per_m2": -0.31, "interface_energy_with_no_reservoir_J_per_m2": 0.03, "values_are": "means over the cells", "cells_without_a_result": 0, "barrier_standard_error_eV": 0.16, "barrier_standard_error_is": "from these cells' scatter", "chemical_potentials_against_the_elements_eV": {"Cd": -0.55, "Se": -0.95, "Te": -0.55, "Hf": 0.0}, "cells": [{"contact_face": "(10-10)", "contact_strains_percent": [-0.5, -5.4], "area_angstrom2": 60.8, "formula": "Cd24Hf31Se17Te12", "electron_barrier_eV": -0.14, "hole_barrier_eV": 1.24, "interface_energy_J_per_m2": -0.66, "rough_electron_barriers_at_the_semiconductors_upper_and_lower_faces_from_the_field_in_its_middle_eV": [0.0, -0.28], "depth_of_the_deepest_atom_whose_bonding_differs_from_the_bulks_angstrom": 4.5, "k_mesh": [4, 4, 1], "largest_force_eV_per_angstrom": 0.105, "relaxation_settled": true, "thickest_mixed_layer_angstrom": 1.5, "contact_atoms": 31, "contact_atoms_over_3.6_angstrom_from_the_semiconductors": 13, "structure_from_the_learned_potential": {"lattice_angstrom": [[4.5, 4.501, 0.0], [-9.0, 4.501, 0.0], [1.214, -3.682, 37.584]], "species": ["Hf", "Hf", "Hf", "Hf", "Hf", "Hf", "Hf", "Hf", "Se", "Se", "Cd", "Hf", "Se", "Se", "Hf", "Cd", "Cd", "Te", "Te", "Te", "Cd", "Cd", "Cd", "Se", "Se", "Se", "Cd", "Cd", "Cd", "Te", "Te", "Te", "Cd", "Cd", "Cd", "Se", "Se", "Se", "Cd", "Cd", "Cd", "Te", "Te", "Te", "Cd", "Cd", "Cd", "Se", "Se", "Se", "Cd", "Cd", "Cd", "Te", "Te", "Te", "Cd", "Cd", "Cd", "Se", "Hf", "Se", "Hf", "Se", "Hf", "Hf", "Se", "Hf", "Hf", "Hf", "Hf", "Hf", "Hf", "Hf", "Hf", "Hf", "Hf", "Hf", "Hf", "Hf", "Hf", "Hf", "Hf", "Hf"], "cartesian_positions_angstrom": [[-1.115, 3.431, -17.486], [1.131, 5.567, -17.463], [-6.749, 4.5, -17.472], [-4.504, 6.739, -17.476], [-3.932, 3.991, -16.207], [-0.57, 0.502, -16.243], [-1.821, 6.21, -16.211], [1.817, 2.78, -16.211], [0.362, 6.186, -14.868], [-0.38, 2.808, -14.892], [-6.759, 4.508, -14.6], [-4.495, 6.752, -14.483], [2.82, 4.162, -13.83], [-2.82, 4.832, -13.81], [-2.251, 2.248, -13.22], [-2.174, 7.426, -12.347], [-6.814, 6.079, -12.338], [-0.228, 2.241, -11.084], [-4.272, 2.263, -11.075], [-4.497, 6.756, -10.847], [-0.003, 4.5, -9.334], [-0.076, 0.063, -9.224], [-4.43, 4.448, -9.222], [-6.754, 4.501, -7.862], [2.186, 4.501, -7.809], [-2.192, 4.5, -7.809], [-2.25, 6.751, -6.324], [-6.75, 6.751, -6.324], [-2.25, 2.25, -6.324], [0.0, 6.751, -4.631], [-4.5, 6.751, -4.631], [0.0, 2.25, -4.631], [-4.5, 4.501, -2.94], [0.0, 0.0, -2.94], [0.0, 4.501, -2.94], [-6.75, 4.501, -1.47], [2.25, 4.501, -1.47], [-2.25, 4.501, -1.47], [-2.25, 6.751, 0.0], [-6.75, 6.751, 0.0], [-2.25, 2.25, 0.0], [0.0, 6.751, 1.693], [-4.5, 6.751, 1.693], [0.0, 2.25, 1.693], [-4.5, 4.501, 3.384], [0.0, 0.0, 3.384], [0.0, 4.501, 3.384], [-6.75, 4.501, 4.854], [2.25, 4.501, 4.854], [-2.25, 4.501, 4.854], [-2.25, 6.751, 6.324], [-6.75, 6.751, 6.324], [-2.25, 2.25, 6.324], [-0.041, 6.776, 8.186], [-4.55, 6.665, 8.044], [0.047, 2.119, 7.904], [-8.3, 4.411, 9.649], [0.207, 4.214, 9.67], [-5.446, 4.734, 9.907], [-1.979, 1.236, 10.625], [-4.33, 2.247, 11.323], [-2.252, 5.836, 11.366], [-1.451, 3.358, 12.04], [-5.191, 7.544, 12.19], [-6.988, 3.78, 12.379], [1.501, 4.399, 12.811], [0.647, 1.749, 12.666], [-4.284, 5.099, 12.828], [-1.146, 5.465, 14.101], [-6.52, 6.42, 14.562], [-0.009, -0.302, 14.591], [-3.252, 2.867, 14.376], [-6.068, 3.706, 15.392], [-0.42, 2.681, 15.135], [-3.732, 5.862, 15.704], [1.777, 4.692, 15.755], [-7.867, 5.384, 17.218], [-2.079, 4.101, 17.272], [-5.505, 7.521, 17.392], [-4.53, 1.922, 17.203], [-4.969, 4.709, 18.386], [0.667, 3.633, 18.548], [-2.73, 6.997, 18.505], [-1.661, 1.364, 18.414]]}, "structure_relaxed_in_r2scan": {"lattice_angstrom": [[4.5, 4.501, 0.0], [-9.0, 4.501, 0.0], [1.186, -3.714, 37.592]], "species": ["Hf", "Hf", "Hf", "Hf", "Hf", "Hf", "Hf", "Hf", "Se", "Se", "Cd", "Hf", "Se", "Se", "Hf", "Cd", "Cd", "Te", "Te", "Te", "Cd", "Cd", "Cd", "Se", "Se", "Se", "Cd", "Cd", "Cd", "Te", "Te", "Te", "Cd", "Cd", "Cd", "Se", "Se", "Se", "Cd", "Cd", "Cd", "Te", "Te", "Te", "Cd", "Cd", "Cd", "Se", "Se", "Se", "Cd", "Cd", "Cd", "Te", "Te", "Te", "Cd", "Cd", "Cd", "Se", "Hf", "Se", "Hf", "Se", "Hf", "Hf", "Se", "Hf", "Hf", "Hf", "Hf", "Hf", "Hf", "Hf", "Hf", "Hf", "Hf", "Hf", "Hf", "Hf", "Hf", "Hf", "Hf", "Hf"], "cartesian_positions_angstrom": [[-1.07, 3.352, -17.398], [1.185, 5.621, -17.396], [-6.73, 4.534, -17.387], [-4.524, 6.726, -17.528], [-3.958, 3.984, -16.179], [-0.516, 0.506, -16.232], [-1.914, 6.281, -16.184], [1.868, 2.796, -16.192], [0.242, 6.138, -14.84], [-0.24, 2.795, -14.794], [-6.763, 4.491, -14.548], [-4.538, 6.708, -14.535], [2.892, 4.198, -13.845], [-2.87, 4.79, -13.824], [-2.266, 2.237, -13.37], [-2.232, 7.38, -12.333], [-6.798, 6.101, -12.328], [-0.264, 2.239, -11.092], [-4.258, 2.255, -11.101], [-4.511, 6.75, -10.731], [-0.004, 4.497, -9.379], [-0.085, 0.095, -9.203], [-4.421, 4.403, -9.208], [-6.752, 4.5, -7.82], [2.166, 4.505, -7.785], [-2.175, 4.496, -7.786], [-2.25, 6.751, -6.324], [-6.75, 6.751, -6.324], [-2.25, 2.25, -6.324], [0.0, 6.751, -4.631], [-4.5, 6.751, -4.631], [0.0, 2.25, -4.631], [-4.5, 4.501, -2.94], [0.0, 0.0, -2.94], [0.0, 4.501, -2.94], [-6.75, 4.501, -1.47], [2.25, 4.501, -1.47], [-2.25, 4.501, -1.47], [-2.25, 6.751, 0.0], [-6.75, 6.751, 0.0], [-2.25, 2.25, 0.0], [0.0, 6.751, 1.693], [-4.5, 6.751, 1.693], [0.0, 2.25, 1.693], [-4.5, 4.501, 3.384], [0.0, 0.0, 3.384], [0.0, 4.501, 3.384], [-6.75, 4.501, 4.854], [2.25, 4.501, 4.854], [-2.25, 4.501, 4.854], [-2.25, 6.751, 6.324], [-6.75, 6.751, 6.324], [-2.25, 2.25, 6.324], [-0.028, 6.782, 8.161], [-4.557, 6.649, 8.044], [0.043, 2.084, 7.878], [-8.329, 4.399, 9.691], [0.21, 4.176, 9.658], [-5.475, 4.75, 9.973], [-1.974, 1.309, 10.64], [-4.385, 2.188, 11.294], [-2.323, 5.785, 11.287], [-1.438, 3.39, 12.079], [-5.24, 7.556, 12.258], [-7.029, 3.723, 12.407], [1.456, 4.433, 12.842], [0.654, 1.772, 12.71], [-4.31, 5.118, 12.889], [-1.122, 5.525, 14.032], [-6.546, 6.452, 14.616], [-0.003, -0.275, 14.623], [-3.267, 2.89, 14.399], [-6.026, 3.758, 15.358], [-0.416, 2.735, 15.126], [-3.654, 5.816, 15.715], [1.834, 4.71, 15.821], [-7.892, 5.408, 17.274], [-2.056, 4.065, 17.378], [-5.481, 7.527, 17.477], [-4.532, 1.924, 17.176], [-4.944, 4.727, 18.356], [0.688, 3.652, 18.515], [-2.676, 6.996, 18.405], [-1.627, 1.325, 18.506]]}}, {"contact_face": "(10-10)", "contact_strains_percent": [4.9, -0.2], "area_angstrom2": 101.3, "formula": "Cd40Hf61Se26Te22", "electron_barrier_eV": -0.26, "hole_barrier_eV": 1.35, "interface_energy_J_per_m2": -0.28, "depth_of_the_deepest_atom_whose_bonding_differs_from_the_bulks_angstrom": 4.6, "k_mesh": [4, 4, 1], "largest_force_eV_per_angstrom": 0.104, "relaxation_settled": true, "thickest_mixed_layer_angstrom": 1.0, "contact_atoms": 61, "contact_atoms_over_3.6_angstrom_from_the_semiconductors": 36, "structure_from_the_learned_potential": {"lattice_angstrom": [[-9.0, 4.501, 0.0], [-4.5, -9.002, 0.0], [-3.176, 3.512, 40.61]], "species": ["Hf", "Hf", "Hf", "Hf", "Hf", "Hf", "Hf", "Hf", "Hf", "Hf", "Hf", "Hf", "Hf", "Hf", "Hf", "Hf", "Hf", "Hf", "Se", "Te", "Se", "Cd", "Se", "Se", "Se", "Cd", "Hf", "Cd", "Cd", "Cd", "Te", "Te", "Te", "Te", "Te", "Cd", "Cd", "Cd", "Cd", "Cd", "Se", "Se", "Se", "Se", "Se", "Cd", "Cd", "Cd", "Cd", "Cd", "Te", "Te", "Te", "Te", "Te", "Cd", "Cd", "Cd", "Cd", "Cd", "Se", "Se", "Se", "Se", "Se", "Cd", "Cd", "Cd", "Cd", "Cd", "Te", "Te", "Te", "Te", "Te", "Cd", "Cd", "Cd", "Cd", "Cd", "Se", "Se", "Se", "Se", "Se", "Cd", "Cd", "Cd", "Cd", "Cd", "Te", "Te", "Te", "Te", "Te", "Cd", "Cd", "Cd", "Cd", "Cd", "Se", "Se", "Se", "Se", "Te", "Se", "Se", "Hf", "Hf", "Hf", "Hf", "Hf", "Hf", "Hf", "Hf", "Hf", "Hf", "Hf", "Hf", "Hf", "Hf", "Hf", "Hf", "Hf", "Hf", "Hf", "Hf", "Hf", "Hf", "Hf", "Hf", "Hf", "Hf", "Hf", "Hf", "Hf", "Hf", "Hf", "Hf", "Hf", "Hf", "Hf", "Hf", "Hf", "Hf", "Hf", "Hf", "Hf", "Hf"], "cartesian_positions_angstrom": [[-8.637, -0.966, -18.649], [-5.008, -8.439, -18.624], [-2.761, -3.914, -18.596], [-10.968, -5.453, -18.596], [-7.919, -6.926, -18.495], [-5.74, -2.49, -18.492], [-1.543, -1.729, -16.826], [-7.748, 1.395, -16.804], [-4.574, -0.204, -16.76], [-9.711, -3.283, -16.732], [-3.999, -6.096, -16.663], [-6.862, -4.706, -16.407], [-10.176, -0.325, -16.191], [-12.488, -4.577, -16.092], [-7.28, -1.612, -15.958], [-9.545, -6.204, -15.914], [-6.373, -7.763, -15.862], [-4.181, -3.193, -15.851], [-6.22, 0.618, -14.714], [-3.091, -0.991, -14.372], [-2.854, -4.958, -14.213], [-9.295, 1.998, -14.217], [-7.683, -6.22, -14.102], [-10.745, -4.537, -14.11], [-6.197, -3.157, -14.054], [-9.365, -2.109, -13.82], [-5.262, -5.584, -13.698], [-4.668, -8.54, -13.366], [-6.378, 2.33, -12.168], [-6.63, -2.378, -11.265], [-9.027, 2.29, -11.32], [-4.451, -6.668, -11.135], [-9.288, -2.256, -10.97], [-8.556, -6.846, -10.832], [-4.023, -2.247, -10.834], [-4.572, -8.947, -9.396], [-9.037, 0.102, -9.358], [-9.09, -4.653, -9.236], [-4.484, -4.456, -9.179], [-4.502, -0.017, -9.146], [-11.35, -4.503, -7.862], [-11.202, -0.008, -7.803], [-6.775, -4.486, -7.822], [-6.822, 0.004, -7.844], [-2.18, -0.006, -7.783], [-6.75, 2.25, -6.324], [-11.251, -2.25, -6.324], [-6.75, -6.751, -6.324], [-6.75, -2.25, -6.324], [-2.25, -2.25, -6.324], [-4.5, 2.25, -4.631], [-9.0, -2.25, -4.631], [-4.5, -6.751, -4.631], [-4.5, -2.25, -4.631], [-9.0, 2.25, -4.631], [-9.0, -4.501, -2.94], [-9.0, 0.0, -2.94], [-4.5, -4.501, -2.94], [-4.5, 0.0, -2.94], [0.0, 0.0, -2.94], [-11.251, -4.501, -1.47], [-11.251, 0.0, -1.47], [-6.75, -4.501, -1.47], [-6.75, 0.0, -1.47], [-2.25, 0.0, -1.47], [-6.75, 2.25, 0.0], [-11.251, -2.25, 0.0], [-6.75, -6.751, 0.0], [-6.75, -2.25, 0.0], [-2.25, -2.25, 0.0], [-4.5, 2.25, 1.693], [-9.0, -2.25, 1.693], [-4.5, -6.751, 1.693], [-4.5, -2.25, 1.693], [-9.0, 2.25, 1.693], [-9.0, -4.501, 3.384], [-9.0, 0.0, 3.384], [-4.5, -4.501, 3.384], [-4.5, 0.0, 3.384], [0.0, 0.0, 3.384], [-11.251, -4.501, 4.854], [-11.251, 0.0, 4.854], [-6.75, -4.501, 4.854], [-6.75, 0.0, 4.854], [-2.25, 0.0, 4.854], [-6.75, 2.25, 6.324], [-11.251, -2.25, 6.324], [-6.75, -6.751, 6.324], [-6.75, -2.25, 6.324], [-2.25, -2.25, 6.324], [-4.492, 2.277, 7.982], [-8.982, -2.223, 8.117], [-4.499, -7.01, 8.078], [-4.504, -2.215, 7.991], [-9.01, 2.572, 8.07], [-9.095, 0.209, 9.417], [-4.311, -4.613, 9.393], [-8.543, -4.502, 9.672], [-4.325, 0.053, 9.68], [-4.41, -8.673, 10.596], [-7.242, -7.22, 11.282], [-6.263, -4.096, 11.243], [-11.731, -1.48, 11.364], [-10.336, -5.333, 11.48], [-2.863, -1.981, 11.522], [-5.889, -0.41, 11.951], [-8.866, 1.032, 12.005], [-4.028, -4.206, 12.926], [-4.744, 1.793, 13.04], [-7.849, 3.347, 13.128], [-1.691, 0.256, 13.132], [-7.07, -2.579, 13.202], [-9.938, -1.204, 13.25], [-6.633, -5.691, 13.609], [-3.734, -7.124, 13.801], [-9.557, -4.195, 13.877], [-4.332, -1.245, 13.976], [-1.466, -2.703, 13.991], [-7.347, 0.379, 14.047], [-3.257, 1.075, 15.682], [-5.508, -3.489, 15.674], [-0.266, -0.465, 15.757], [-2.579, -4.931, 15.711], [-6.249, 2.608, 15.747], [-8.484, -1.904, 15.818], [-11.147, -3.4, 16.482], [-8.918, 1.067, 16.596], [-8.122, -4.921, 16.547], [-5.851, -0.455, 16.591], [-5.148, -6.46, 16.558], [-2.899, -1.922, 16.648], [-10.048, -1.182, 18.478], [-7.756, 3.335, 18.439], [-6.986, -2.706, 18.489], [-4.737, 1.82, 18.463], [-4.013, -4.201, 18.503], [-1.774, 0.328, 18.489], [-9.651, -4.165, 19.272], [-7.402, 0.318, 19.288], [-6.628, -5.663, 19.299], [-4.408, -1.199, 19.32], [-3.621, -7.2, 19.293], [-1.346, -2.696, 19.326], [-8.511, -1.944, 21.191], [-6.312, 2.588, 21.178], [-5.514, -3.427, 21.325], [-3.286, 1.067, 21.134], [-2.52, -4.955, 21.205], [-0.224, -0.438, 21.238]]}, "structure_relaxed_in_r2scan": {"lattice_angstrom": [[-9.0, 4.501, 0.0], [-4.5, -9.002, 0.0], [-3.182, 3.522, 40.606]], "species": ["Hf", "Hf", "Hf", "Hf", "Hf", "Hf", "Hf", "Hf", "Hf", "Hf", "Hf", "Hf", "Hf", "Hf", "Hf", "Hf", "Hf", "Hf", "Se", "Te", "Se", "Cd", "Se", "Se", "Se", "Cd", "Hf", "Cd", "Cd", "Cd", "Te", "Te", "Te", "Te", "Te", "Cd", "Cd", "Cd", "Cd", "Cd", "Se", "Se", "Se", "Se", "Se", "Cd", "Cd", "Cd", "Cd", "Cd", "Te", "Te", "Te", "Te", "Te", "Cd", "Cd", "Cd", "Cd", "Cd", "Se", "Se", "Se", "Se", "Se", "Cd", "Cd", "Cd", "Cd", "Cd", "Te", "Te", "Te", "Te", "Te", "Cd", "Cd", "Cd", "Cd", "Cd", "Se", "Se", "Se", "Se", "Se", "Cd", "Cd", "Cd", "Cd", "Cd", "Te", "Te", "Te", "Te", "Te", "Cd", "Cd", "Cd", "Cd", "Cd", "Se", "Se", "Se", "Se", "Te", "Se", "Se", "Hf", "Hf", "Hf", "Hf", "Hf", "Hf", "Hf", "Hf", "Hf", "Hf", "Hf", "Hf", "Hf", "Hf", "Hf", "Hf", "Hf", "Hf", "Hf", "Hf", "Hf", "Hf", "Hf", "Hf", "Hf", "Hf", "Hf", "Hf", "Hf", "Hf", "Hf", "Hf", "Hf", "Hf", "Hf", "Hf", "Hf", "Hf", "Hf", "Hf", "Hf", "Hf"], "cartesian_positions_angstrom": [[-8.64, -0.975, -18.663], [-4.986, -8.454, -18.637], [-2.719, -3.926, -18.612], [-10.998, -5.465, -18.622], [-7.911, -6.94, -18.539], [-5.729, -2.497, -18.526], [-1.51, -1.726, -16.846], [-7.76, 1.373, -16.823], [-4.596, -0.195, -16.777], [-9.762, -3.28, -16.719], [-3.987, -6.08, -16.633], [-6.85, -4.727, -16.38], [-10.186, -0.372, -16.178], [-12.488, -4.55, -16.063], [-7.302, -1.659, -15.974], [-9.548, -6.19, -15.97], [-6.352, -7.775, -15.874], [-4.182, -3.205, -15.9], [-6.241, 0.627, -14.728], [-3.098, -1.0, -14.401], [-2.88, -4.931, -14.194], [-9.31, 1.964, -14.249], [-7.696, -6.23, -14.133], [-10.744, -4.551, -14.094], [-6.178, -3.173, -14.063], [-9.358, -2.102, -13.811], [-5.276, -5.625, -13.708], [-4.752, -8.577, -13.344], [-6.34, 2.335, -12.228], [-6.606, -2.385, -11.342], [-8.999, 2.286, -11.316], [-4.447, -6.609, -11.064], [-9.273, -2.264, -10.929], [-8.553, -6.841, -10.789], [-4.003, -2.216, -10.789], [-4.57, -8.929, -9.426], [-9.038, 0.105, -9.36], [-9.102, -4.64, -9.212], [-4.489, -4.444, -9.17], [-4.516, -0.012, -9.119], [-11.366, -4.504, -7.823], [-11.197, -0.0, -7.769], [-6.782, -4.483, -7.781], [-6.836, 0.007, -7.803], [-2.168, -0.004, -7.757], [-6.75, 2.25, -6.324], [-11.251, -2.25, -6.324], [-6.75, -6.751, -6.324], [-6.75, -2.25, -6.324], [-2.25, -2.25, -6.324], [-4.5, 2.25, -4.631], [-9.0, -2.25, -4.631], [-4.5, -6.751, -4.631], [-4.5, -2.25, -4.631], [-9.0, 2.25, -4.631], [-9.0, -4.501, -2.94], [-9.0, 0.0, -2.94], [-4.5, -4.501, -2.94], [-4.5, 0.0, -2.94], [0.0, 0.0, -2.94], [-11.251, -4.501, -1.47], [-11.251, 0.0, -1.47], [-6.75, -4.501, -1.47], [-6.75, 0.0, -1.47], [-2.25, 0.0, -1.47], [-6.75, 2.25, 0.0], [-11.251, -2.25, 0.0], [-6.75, -6.751, 0.0], [-6.75, -2.25, 0.0], [-2.25, -2.25, 0.0], [-4.5, 2.25, 1.693], [-9.0, -2.25, 1.693], [-4.5, -6.751, 1.693], [-4.5, -2.25, 1.693], [-9.0, 2.25, 1.693], [-9.0, -4.501, 3.384], [-9.0, 0.0, 3.384], [-4.5, -4.501, 3.384], [-4.5, 0.0, 3.384], [0.0, 0.0, 3.384], [-11.251, -4.501, 4.854], [-11.251, 0.0, 4.854], [-6.75, -4.501, 4.854], [-6.75, 0.0, 4.854], [-2.25, 0.0, 4.854], [-6.75, 2.25, 6.324], [-11.251, -2.25, 6.324], [-6.75, -6.751, 6.324], [-6.75, -2.25, 6.324], [-2.25, -2.25, 6.324], [-4.496, 2.282, 7.946], [-8.976, -2.215, 8.104], [-4.495, -6.953, 8.064], [-4.501, -2.193, 7.98], [-9.014, 2.575, 8.044], [-9.136, 0.219, 9.437], [-4.255, -4.558, 9.475], [-8.542, -4.511, 9.685], [-4.308, 0.057, 9.716], [-4.344, -8.543, 10.676], [-7.257, -7.254, 11.234], [-6.284, -4.118, 11.225], [-11.713, -1.5, 11.334], [-10.359, -5.393, 11.409], [-2.86, -2.004, 11.557], [-5.93, -0.447, 11.936], [-8.852, 1.042, 11.999], [-4.034, -4.262, 12.968], [-4.764, 1.8, 13.039], [-7.831, 3.384, 13.139], [-1.696, 0.262, 13.141], [-7.083, -2.624, 13.208], [-9.961, -1.223, 13.246], [-6.654, -5.706, 13.53], [-3.746, -7.131, 13.814], [-9.584, -4.232, 13.871], [-4.366, -1.241, 13.988], [-1.427, -2.707, 14.014], [-7.361, 0.337, 14.053], [-3.268, 1.09, 15.683], [-5.484, -3.499, 15.712], [-0.276, -0.453, 15.766], [-2.585, -4.893, 15.748], [-6.257, 2.567, 15.775], [-8.489, -1.922, 15.805], [-11.149, -3.398, 16.453], [-8.899, 1.057, 16.631], [-8.141, -4.913, 16.525], [-5.862, -0.455, 16.619], [-5.145, -6.468, 16.535], [-2.906, -1.917, 16.642], [-10.038, -1.192, 18.498], [-7.746, 3.34, 18.445], [-7.014, -2.695, 18.496], [-4.749, 1.816, 18.457], [-4.003, -4.198, 18.495], [-1.782, 0.33, 18.481], [-9.65, -4.18, 19.264], [-7.402, 0.321, 19.299], [-6.624, -5.662, 19.267], [-4.41, -1.211, 19.318], [-3.645, -7.19, 19.276], [-1.35, -2.692, 19.311], [-8.513, -1.938, 21.209], [-6.293, 2.579, 21.17], [-5.514, -3.43, 21.335], [-3.282, 1.071, 21.112], [-2.531, -4.956, 21.222], [-0.235, -0.421, 21.212]]}}, {"contact_face": "(0001)", "contact_strains_percent": [-0.5, -4.3], "area_angstrom2": 101.3, "formula": "Cd40Hf85Se26Te22", "electron_barrier_eV": -0.25, "hole_barrier_eV": 1.35, "interface_energy_J_per_m2": -0.16, "rough_electron_barriers_at_the_semiconductors_upper_and_lower_faces_from_the_field_in_its_middle_eV": [-0.1, -0.4], "depth_of_the_deepest_atom_whose_bonding_differs_from_the_bulks_angstrom": 4.7, "k_mesh": [4, 2, 1], "largest_force_eV_per_angstrom": 0.037, "relaxation_settled": true, "thickest_mixed_layer_angstrom": 0.7, "contact_atoms": 85, "contact_atoms_over_3.6_angstrom_from_the_semiconductors": 60, "structure_from_the_learned_potential": {"lattice_angstrom": [[4.5, 4.501, 0.0], [-13.501, 9.002, 0.0], [-3.388, -1.997, 44.857]], "species": ["Hf", "Hf", "Hf", "Hf", "Hf", "Hf", "Hf", "Hf", "Hf", "Hf", "Hf", "Hf", "Hf", "Hf", "Hf", "Hf", "Hf", "Hf", "Hf", "Hf", "Hf", "Hf", "Hf", "Hf", "Se", "Se", "Se", "Se", "Se", "Te", "Cd", "Cd", "Cd", "Hf", "Cd", "Cd", "Te", "Te", "Te", "Te", "Te", "Cd", "Cd", "Cd", "Cd", "Cd", "Se", "Se", "Se", "Se", "Se", "Cd", "Cd", "Cd", "Cd", "Cd", "Te", "Te", "Te", "Te", "Te", "Cd", "Cd", "Cd", "Cd", "Cd", "Se", "Se", "Se", "Se", "Se", "Cd", "Cd", "Cd", "Cd", "Cd", "Te", "Te", "Te", "Te", "Te", "Cd", "Cd", "Cd", "Cd", "Cd", "Se", "Se", "Se", "Se", "Se", "Cd", "Cd", "Cd", "Cd", "Cd", "Te", "Te", "Te", "Te", "Te", "Cd", "Cd", "Cd", "Cd", "Cd", "Te", "Se", "Se", "Se", "Se", "Se", "Se", "Hf", "Hf", "Hf", "Hf", "Hf", "Hf", "Hf", "Hf", "Hf", "Hf", "Hf", "Hf", "Hf", "Hf", "Hf", "Hf", "Hf", "Hf", "Hf", "Hf", "Hf", "Hf", "Hf", "Hf", "Hf", "Hf", "Hf", "Hf", "Hf", "Hf", "Hf", "Hf", "Hf", "Hf", "Hf", "Hf", "Hf", "Hf", "Hf", "Hf", "Hf", "Hf", "Hf", "Hf", "Hf", "Hf", "Hf", "Hf", "Hf", "Hf", "Hf", "Hf", "Hf", "Hf", "Hf", "Hf", "Hf", "Hf", "Hf", "Hf"], "cartesian_positions_angstrom": [[-3.766, 2.621, -18.713], [-0.71, 1.866, -18.657], [1.507, 4.088, -18.641], [-4.53, 5.558, -18.646], [-8.275, 9.316, -18.569], [-1.47, 4.842, -18.61], [-7.549, 6.256, -18.578], [-11.288, 10.029, -18.558], [-2.254, 7.796, -18.595], [-9.027, 12.325, -18.552], [-5.28, 8.553, -18.555], [-10.511, 7.041, -18.5], [2.042, 5.913, -16.299], [-3.956, 7.224, -16.174], [-7.03, 7.916, -16.144], [2.717, 2.74, -16.125], [-9.96, 8.787, -16.076], [-3.107, 4.318, -16.134], [-7.788, 11.043, -16.033], [-0.827, 6.56, -16.066], [-6.149, 5.031, -16.046], [-0.213, 3.54, -16.049], [0.413, 0.555, -16.028], [-4.744, 10.242, -15.968], [-3.415, 8.793, -14.116], [-6.692, 9.521, -14.077], [-11.628, 8.365, -14.035], [-4.706, 3.822, -14.027], [-1.41, 4.987, -13.969], [2.678, 4.534, -13.837], [-9.539, 10.576, -13.589], [-5.796, 6.747, -13.576], [0.831, 2.178, -13.574], [-2.436, 2.718, -13.352], [-2.205, 6.982, -12.034], [-6.723, 11.234, -11.726], [-8.62, 6.776, -11.056], [-0.361, 2.378, -11.088], [-4.706, 6.768, -10.949], [0.32, 6.786, -10.94], [-9.317, 11.131, -10.839], [-0.07, 0.11, -9.386], [-4.503, 9.122, -9.292], [0.051, 4.518, -9.266], [-4.48, 4.527, -9.208], [-9.006, 8.817, -9.173], [-11.34, 8.989, -7.865], [-6.749, 4.486, -7.823], [-6.724, 9.012, -7.8], [2.262, 4.495, -7.815], [-2.209, 4.522, -7.825], [-6.75, 11.252, -6.324], [-2.25, 6.751, -6.324], [-6.75, 6.751, -6.324], [-11.251, 11.252, -6.324], [-2.25, 2.25, -6.324], [-9.0, 6.751, -4.631], [0.0, 6.751, -4.631], [-4.5, 6.751, -4.631], [-9.0, 11.252, -4.631], [0.0, 2.25, -4.631], [-9.0, 9.002, -2.94], [-4.5, 4.501, -2.94], [-4.5, 9.002, -2.94], [0.0, 0.0, -2.94], [0.0, 4.501, -2.94], [-11.251, 9.002, -1.47], [-6.75, 4.501, -1.47], [-6.75, 9.002, -1.47], [2.25, 4.501, -1.47], [-2.25, 4.501, -1.47], [-6.75, 11.252, 0.0], [-2.25, 6.751, 0.0], [-6.75, 6.751, 0.0], [-11.251, 11.252, 0.0], [-2.25, 2.25, 0.0], [-9.0, 6.751, 1.693], [0.0, 6.751, 1.693], [-4.5, 6.751, 1.693], [-9.0, 11.252, 1.693], [0.0, 2.25, 1.693], [-9.0, 9.002, 3.384], [-4.5, 4.501, 3.384], [-4.5, 9.002, 3.384], [0.0, 0.0, 3.384], [0.0, 4.501, 3.384], [-11.251, 9.002, 4.854], [-6.75, 4.501, 4.854], [-6.75, 9.002, 4.854], [2.25, 4.501, 4.854], [-2.25, 4.501, 4.854], [-6.75, 11.252, 6.324], [-2.25, 6.751, 6.324], [-6.75, 6.751, 6.324], [-11.251, 11.252, 6.324], [-2.25, 2.25, 6.324], [-9.032, 6.509, 8.14], [0.019, 6.666, 7.974], [-4.517, 7.122, 8.065], [-8.995, 11.281, 8.041], [0.003, 2.049, 7.988], [-4.568, 4.652, 9.171], [0.019, 4.34, 9.549], [-8.861, 8.877, 9.508], [-13.594, 8.845, 9.958], [-4.57, 9.442, 10.673], [-2.365, 4.894, 11.091], [-11.541, 7.206, 11.454], [-6.927, 7.495, 11.391], [-6.011, 3.988, 11.401], [1.977, 4.764, 11.469], [-9.997, 10.179, 11.615], [0.179, 2.062, 11.66], [-7.381, 5.364, 13.255], [-5.077, 7.62, 13.359], [-5.831, 10.528, 13.44], [-2.08, 6.757, 13.355], [-11.18, 8.922, 13.562], [-4.289, 4.533, 13.387], [1.751, 2.932, 13.516], [-8.239, 8.348, 13.498], [-1.307, 3.667, 13.475], [0.874, 6.003, 13.524], [-8.761, 11.257, 13.612], [-0.652, 0.644, 13.632], [-5.655, 5.843, 15.816], [-3.386, 8.105, 15.836], [-6.43, 8.81, 15.917], [-8.654, 6.549, 15.948], [-2.622, 5.083, 15.898], [-4.904, 2.846, 15.925], [0.376, 4.299, 15.955], [1.072, 1.303, 16.053], [-11.641, 7.294, 16.085], [-1.913, 2.059, 16.004], [-9.449, 9.557, 16.068], [3.344, 3.529, 16.097], [-11.121, 9.019, 18.626], [-8.103, 8.264, 18.568], [-8.861, 11.261, 18.632], [-5.845, 10.513, 18.567], [-7.338, 5.276, 18.487], [-4.353, 4.538, 18.507], [-1.368, 3.782, 18.55], [-5.098, 7.531, 18.496], [-2.111, 6.786, 18.51], [0.877, 6.024, 18.565], [-0.623, 0.768, 18.625], [1.623, 3.015, 18.609], [1.101, 1.302, 21.164], [-9.4, 9.547, 21.163], [3.351, 3.552, 21.162], [-11.648, 7.299, 21.162], [-8.649, 6.553, 21.116], [-5.646, 5.816, 21.064], [-2.644, 5.075, 21.072], [-6.401, 8.801, 21.114], [-3.4, 8.069, 21.067], [-4.893, 2.826, 21.08], [-1.893, 2.068, 21.113], [0.357, 4.319, 21.11], [-11.111, 9.018, 23.718], [-8.119, 8.264, 23.692], [-8.866, 11.259, 23.709], [-5.861, 10.511, 23.68], [-7.354, 5.288, 23.638], [-4.358, 4.544, 23.635], [-1.353, 3.784, 23.631], [-5.106, 7.525, 23.653], [-2.094, 6.806, 23.628], [0.894, 6.046, 23.656], [-0.618, 0.759, 23.702], [1.632, 3.016, 23.694]]}, "structure_relaxed_in_r2scan": {"lattice_angstrom": [[4.5, 4.501, 0.0], [-13.501, 9.002, 0.0], [-3.407, -2.028, 44.922]], "species": ["Hf", "Hf", "Hf", "Hf", "Hf", "Hf", "Hf", "Hf", "Hf", "Hf", "Hf", "Hf", "Hf", "Hf", "Hf", "Hf", "Hf", "Hf", "Hf", "Hf", "Hf", "Hf", "Hf", "Hf", "Se", "Se", "Se", "Se", "Se", "Te", "Cd", "Cd", "Cd", "Hf", "Cd", "Cd", "Te", "Te", "Te", "Te", "Te", "Cd", "Cd", "Cd", "Cd", "Cd", "Se", "Se", "Se", "Se", "Se", "Cd", "Cd", "Cd", "Cd", "Cd", "Te", "Te", "Te", "Te", "Te", "Cd", "Cd", "Cd", "Cd", "Cd", "Se", "Se", "Se", "Se", "Se", "Cd", "Cd", "Cd", "Cd", "Cd", "Te", "Te", "Te", "Te", "Te", "Cd", "Cd", "Cd", "Cd", "Cd", "Se", "Se", "Se", "Se", "Se", "Cd", "Cd", "Cd", "Cd", "Cd", "Te", "Te", "Te", "Te", "Te", "Cd", "Cd", "Cd", "Cd", "Cd", "Te", "Se", "Se", "Se", "Se", "Se", "Se", "Hf", "Hf", "Hf", "Hf", "Hf", "Hf", "Hf", "Hf", "Hf", "Hf", "Hf", "Hf", "Hf", "Hf", "Hf", "Hf", "Hf", "Hf", "Hf", "Hf", "Hf", "Hf", "Hf", "Hf", "Hf", "Hf", "Hf", "Hf", "Hf", "Hf", "Hf", "Hf", "Hf", "Hf", "Hf", "Hf", "Hf", "Hf", "Hf", "Hf", "Hf", "Hf", "Hf", "Hf", "Hf", "Hf", "Hf", "Hf", "Hf", "Hf", "Hf", "Hf", "Hf", "Hf", "Hf", "Hf", "Hf", "Hf", "Hf", "Hf"], "cartesian_positions_angstrom": [[-3.765, 2.619, -18.697], [-0.711, 1.856, -18.707], [1.491, 4.091, -18.669], [-4.577, 5.571, -18.632], [-8.292, 9.351, -18.586], [-1.5, 4.856, -18.644], [-7.541, 6.266, -18.614], [-11.303, 10.059, -18.6], [-2.283, 7.82, -18.578], [-9.036, 12.346, -18.61], [-5.292, 8.572, -18.548], [-10.49, 7.081, -18.557], [2.063, 5.86, -16.298], [-3.97, 7.232, -16.119], [-7.051, 7.918, -16.172], [2.727, 2.781, -16.149], [-9.954, 8.821, -16.106], [-3.122, 4.344, -16.169], [-7.749, 11.06, -16.089], [-0.872, 6.54, -16.124], [-6.188, 5.038, -16.064], [-0.227, 3.517, -16.162], [0.432, 0.551, -16.064], [-4.724, 10.29, -16.037], [-3.492, 8.873, -14.067], [-6.762, 9.508, -14.086], [-11.595, 8.382, -14.022], [-4.724, 3.769, -14.067], [-1.384, 4.951, -14.002], [2.736, 4.54, -13.811], [-9.514, 10.576, -13.622], [-5.858, 6.719, -13.582], [0.804, 2.198, -13.598], [-2.447, 2.727, -13.348], [-2.221, 6.982, -12.134], [-6.68, 11.207, -11.792], [-8.602, 6.782, -11.001], [-0.331, 2.363, -11.051], [-4.692, 6.757, -10.94], [0.273, 6.792, -10.927], [-9.268, 11.143, -10.832], [-0.059, 0.1, -9.371], [-4.492, 9.1, -9.286], [0.058, 4.514, -9.271], [-4.463, 4.522, -9.202], [-9.008, 8.85, -9.161], [-11.332, 8.993, -7.824], [-6.741, 4.485, -7.793], [-6.715, 9.012, -7.773], [2.267, 4.496, -7.784], [-2.199, 4.521, -7.788], [-6.75, 11.252, -6.324], [-2.25, 6.751, -6.324], [-6.75, 6.751, -6.324], [-11.251, 11.252, -6.324], [-2.25, 2.25, -6.324], [-9.0, 6.751, -4.631], [0.0, 6.751, -4.631], [-4.5, 6.751, -4.631], [-9.0, 11.252, -4.631], [0.0, 2.25, -4.631], [-9.0, 9.002, -2.94], [-4.5, 4.501, -2.94], [-4.5, 9.002, -2.94], [0.0, 0.0, -2.94], [0.0, 4.501, -2.94], [-11.251, 9.002, -1.47], [-6.75, 4.501, -1.47], [-6.75, 9.002, -1.47], [2.25, 4.501, -1.47], [-2.25, 4.501, -1.47], [-6.75, 11.252, 0.0], [-2.25, 6.751, 0.0], [-6.75, 6.751, 0.0], [-11.251, 11.252, 0.0], [-2.25, 2.25, 0.0], [-9.0, 6.751, 1.693], [0.0, 6.751, 1.693], [-4.5, 6.751, 1.693], [-9.0, 11.252, 1.693], [0.0, 2.25, 1.693], [-9.0, 9.002, 3.384], [-4.5, 4.501, 3.384], [-4.5, 9.002, 3.384], [0.0, 0.0, 3.384], [0.0, 4.501, 3.384], [-11.251, 9.002, 4.854], [-6.75, 4.501, 4.854], [-6.75, 9.002, 4.854], [2.25, 4.501, 4.854], [-2.25, 4.501, 4.854], [-6.75, 11.252, 6.324], [-2.25, 6.751, 6.324], [-6.75, 6.751, 6.324], [-11.251, 11.252, 6.324], [-2.25, 2.25, 6.324], [-9.005, 6.521, 8.136], [0.001, 6.705, 7.968], [-4.517, 7.137, 8.025], [-8.971, 11.495, 8.049], [0.012, 1.923, 7.968], [-4.7, 4.688, 9.172], [-0.013, 4.282, 9.379], [-8.968, 9.013, 9.305], [-13.41, 8.644, 10.616], [-4.566, 9.447, 10.757], [-2.526, 5.005, 11.144], [-11.318, 6.81, 11.342], [-6.927, 7.366, 11.355], [-6.003, 3.904, 11.428], [1.841, 4.918, 11.387], [-10.375, 10.35, 11.336], [-0.209, 2.485, 11.58], [-7.367, 5.31, 13.305], [-5.106, 7.599, 13.349], [-5.819, 10.503, 13.547], [-2.156, 6.754, 13.415], [-11.225, 8.896, 13.341], [-4.328, 4.562, 13.425], [1.635, 2.978, 13.34], [-8.187, 8.26, 13.474], [-1.406, 3.816, 13.534], [0.787, 6.06, 13.438], [-8.845, 11.256, 13.337], [-0.684, 0.695, 13.411], [-5.688, 5.866, 15.854], [-3.441, 8.129, 15.861], [-6.442, 8.796, 15.964], [-8.644, 6.552, 15.982], [-2.683, 5.108, 15.948], [-4.936, 2.839, 15.922], [0.373, 4.323, 15.923], [1.064, 1.327, 15.86], [-11.724, 7.323, 15.896], [-1.939, 2.049, 15.923], [-9.477, 9.544, 15.859], [3.316, 3.519, 15.881], [-11.118, 8.995, 18.534], [-8.122, 8.251, 18.57], [-8.877, 11.228, 18.534], [-5.861, 10.496, 18.57], [-7.353, 5.254, 18.516], [-4.371, 4.508, 18.54], [-1.365, 3.748, 18.538], [-5.109, 7.503, 18.513], [-2.116, 6.77, 18.538], [0.878, 6.004, 18.539], [-0.618, 0.73, 18.517], [1.63, 2.986, 18.519], [1.093, 1.27, 21.091], [-9.407, 9.528, 21.117], [3.345, 3.527, 21.1], [-11.658, 7.278, 21.112], [-8.66, 6.53, 21.144], [-5.657, 5.786, 21.103], [-2.644, 5.042, 21.095], [-6.406, 8.786, 21.135], [-3.408, 8.038, 21.096], [-4.898, 2.793, 21.099], [-1.891, 2.034, 21.085], [0.351, 4.281, 21.087], [-11.112, 9.002, 23.694], [-8.13, 8.241, 23.694], [-8.864, 11.244, 23.682], [-5.872, 10.494, 23.694], [-7.375, 5.254, 23.682], [-4.36, 4.521, 23.655], [-1.358, 3.757, 23.641], [-5.118, 7.492, 23.68], [-2.101, 6.774, 23.648], [0.898, 6.013, 23.642], [-0.619, 0.732, 23.674], [1.635, 2.982, 23.666]]}}, {"contact_face": "(10-10)", "contact_strains_percent": [5.1, -0.5], "area_angstrom2": 101.3, "formula": "Cd40Hf58Se26Te21", "electron_barrier_eV": 0.43, "hole_barrier_eV": 0.67, "interface_energy_J_per_m2": -0.15, "rough_electron_barriers_at_the_semiconductors_upper_and_lower_faces_from_the_field_in_its_middle_eV": [0.34, 0.52], "depth_of_the_deepest_atom_whose_bonding_differs_from_the_bulks_angstrom": 4.6, "k_mesh": [4, 2, 1], "largest_force_eV_per_angstrom": 0.101, "relaxation_settled": true, "thickest_mixed_layer_angstrom": 2.8, "contact_atoms": 58, "contact_atoms_over_3.6_angstrom_from_the_semiconductors": 31, "structure_from_the_learned_potential": {"lattice_angstrom": [[4.5, 4.501, 0.0], [-13.501, 9.002, 0.0], [-1.408, 3.896, 39.704]], "species": ["Hf", "Hf", "Hf", "Hf", "Hf", "Hf", "Se", "Hf", "Hf", "Hf", "Hf", "Se", "Hf", "Hf", "Hf", "Cd", "Hf", "Se", "Se", "Se", "Se", "Te", "Hf", "Cd", "Cd", "Cd", "Cd", "Te", "Te", "Te", "Te", "Te", "Cd", "Cd", "Cd", "Cd", "Cd", "Se", "Se", "Se", "Se", "Se", "Cd", "Cd", "Cd", "Cd", "Cd", "Te", "Te", "Te", "Te", "Te", "Cd", "Cd", "Cd", "Cd", "Cd", "Se", "Se", "Se", "Se", "Se", "Cd", "Cd", "Cd", "Cd", "Cd", "Te", "Te", "Te", "Te", "Te", "Cd", "Cd", "Cd", "Cd", "Cd", "Se", "Se", "Se", "Se", "Se", "Cd", "Cd", "Cd", "Cd", "Cd", "Te", "Te", "Te", "Te", "Te", "Cd", "Cd", "Cd", "Cd", "Cd", "Hf", "Se", "Se", "Se", "Se", "Se", "Hf", "Hf", "Hf", "Hf", "Hf", "Hf", "Hf", "Hf", "Hf", "Hf", "Hf", "Hf", "Hf", "Hf", "Hf", "Hf", "Hf", "Hf", "Hf", "Hf", "Hf", "Hf", "Hf", "Hf", "Hf", "Hf", "Hf", "Hf", "Hf", "Hf", "Hf", "Hf", "Hf", "Hf", "Hf", "Hf", "Hf", "Hf", "Hf", "Hf", "Hf", "Hf"], "cartesian_positions_angstrom": [[-3.48, 7.144, -18.278], [-5.778, 4.781, -18.08], [-7.083, 10.9, -18.088], [-1.902, 1.257, -18.147], [0.345, 3.522, -18.161], [-9.299, 8.774, -18.045], [-0.107, 1.764, -16.217], [-3.287, 3.706, -16.37], [-7.203, 6.958, -16.274], [-1.683, 6.942, -15.88], [-8.803, 12.581, -16.11], [-4.542, 6.066, -15.946], [-4.607, 9.033, -16.019], [-10.96, 10.567, -15.982], [-10.34, 7.491, -15.61], [0.856, 5.263, -15.641], [-7.929, 9.748, -15.37], [-2.474, 8.638, -13.993], [2.624, 3.763, -14.323], [-6.209, 8.23, -13.908], [-10.037, 9.36, -13.72], [-1.892, 4.739, -13.912], [-4.048, 6.718, -13.391], [-8.473, 6.446, -13.492], [0.426, 7.261, -13.503], [-7.258, 11.477, -12.954], [2.176, 2.415, -11.986], [-0.39, 2.232, -11.146], [-9.351, 6.692, -10.934], [-4.933, 6.595, -10.817], [-0.471, 6.793, -10.97], [-8.908, 11.399, -10.699], [0.044, 4.459, -9.462], [-4.366, 4.329, -9.205], [-4.42, 8.944, -9.288], [-8.91, 8.958, -9.29], [0.019, 0.293, -9.169], [-11.194, 9.025, -7.8], [-6.726, 4.487, -7.791], [-6.707, 8.988, -7.794], [2.202, 4.51, -7.823], [-2.157, 4.494, -7.796], [-6.75, 11.252, -6.324], [-2.25, 6.751, -6.324], [-6.75, 6.751, -6.324], [-11.251, 11.252, -6.324], [-2.25, 2.25, -6.324], [-9.0, 6.751, -4.631], [0.0, 6.751, -4.631], [-4.5, 6.751, -4.631], [-9.0, 11.252, -4.631], [0.0, 2.25, -4.631], [-9.0, 9.002, -2.94], [-4.5, 4.501, -2.94], [-4.5, 9.002, -2.94], [0.0, 0.0, -2.94], [0.0, 4.501, -2.94], [-11.251, 9.002, -1.47], [-6.75, 4.501, -1.47], [-6.75, 9.002, -1.47], [2.25, 4.501, -1.47], [-2.25, 4.501, -1.47], [-6.75, 11.252, 0.0], [-2.25, 6.751, 0.0], [-6.75, 6.751, 0.0], [-11.251, 11.252, 0.0], [-2.25, 2.25, 0.0], [-9.0, 6.751, 1.693], [0.0, 6.751, 1.693], [-4.5, 6.751, 1.693], [-9.0, 11.252, 1.693], [0.0, 2.25, 1.693], [-9.0, 9.002, 3.384], [-4.5, 4.501, 3.384], [-4.5, 9.002, 3.384], [0.0, 0.0, 3.384], [0.0, 4.501, 3.384], [-11.251, 9.002, 4.854], [-6.75, 4.501, 4.854], [-6.75, 9.002, 4.854], [2.25, 4.501, 4.854], [-2.25, 4.501, 4.854], [-6.75, 11.252, 6.324], [-2.25, 6.751, 6.324], [-6.75, 6.751, 6.324], [-11.251, 11.252, 6.324], [-2.25, 2.25, 6.324], [-9.009, 6.586, 8.039], [-0.09, 6.92, 8.16], [-4.491, 6.519, 8.001], [-8.99, 10.836, 7.948], [0.026, 2.396, 7.956], [-12.494, 8.277, 9.598], [-4.107, 8.667, 9.794], [-0.307, 4.68, 9.834], [-8.986, 8.686, 10.04], [-1.096, 7.536, 10.81], [0.482, 1.899, 10.698], [-1.964, 1.253, 10.915], [-7.008, 6.778, 11.011], [-6.452, 10.839, 11.157], [-3.248, 4.985, 11.416], [-10.637, 11.493, 11.347], [-4.875, 6.87, 12.433], [-11.195, 8.755, 12.307], [-2.9, 9.193, 12.649], [-1.447, 3.304, 12.618], [0.754, 5.365, 12.743], [-8.632, 10.573, 12.65], [3.866, 4.615, 13.188], [-8.286, 7.672, 13.26], [-2.069, 6.26, 13.546], [-5.782, 9.731, 13.454], [-4.429, 3.904, 13.577], [1.364, 2.445, 13.61], [-6.242, 5.887, 15.208], [-2.491, 2.072, 15.271], [-7.735, 11.941, 15.171], [-3.978, 8.034, 15.278], [-10.041, 9.624, 15.212], [-0.35, 4.376, 15.396], [-9.248, 6.549, 16.082], [0.466, 1.336, 16.231], [-3.292, 5.084, 16.2], [-7.092, 8.875, 16.049], [2.696, 3.604, 16.128], [-1.0, 7.358, 16.253], [-11.138, 8.462, 17.983], [-1.395, 3.212, 18.098], [-5.17, 6.975, 17.968], [-8.906, 10.754, 17.952], [0.89, 5.469, 18.097], [-2.904, 9.248, 18.021], [-8.171, 7.707, 18.845], [1.624, 2.463, 18.931], [-2.089, 6.182, 18.935], [-5.967, 9.926, 18.822], [3.865, 4.713, 18.906], [-4.448, 4.032, 18.986], [-9.976, 9.655, 20.842], [-0.218, 4.365, 20.945], [-3.976, 8.058, 20.566], [-7.773, 11.886, 20.696], [-2.531, 2.16, 20.846], [-6.259, 5.954, 20.963]]}, "structure_relaxed_in_r2scan": {"lattice_angstrom": [[4.5, 4.501, 0.0], [-13.501, 9.002, 0.0], [-1.373, 3.879, 39.689]], "species": ["Hf", "Hf", "Hf", "Hf", "Hf", "Hf", "Se", "Hf", "Hf", "Hf", "Hf", "Se", "Hf", "Hf", "Hf", "Cd", "Hf", "Se", "Se", "Se", "Se", "Te", "Hf", "Cd", "Cd", "Cd", "Cd", "Te", "Te", "Te", "Te", "Te", "Cd", "Cd", "Cd", "Cd", "Cd", "Se", "Se", "Se", "Se", "Se", "Cd", "Cd", "Cd", "Cd", "Cd", "Te", "Te", "Te", "Te", "Te", "Cd", "Cd", "Cd", "Cd", "Cd", "Se", "Se", "Se", "Se", "Se", "Cd", "Cd", "Cd", "Cd", "Cd", "Te", "Te", "Te", "Te", "Te", "Cd", "Cd", "Cd", "Cd", "Cd", "Se", "Se", "Se", "Se", "Se", "Cd", "Cd", "Cd", "Cd", "Cd", "Te", "Te", "Te", "Te", "Te", "Cd", "Cd", "Cd", "Cd", "Cd", "Hf", "Se", "Se", "Se", "Se", "Se", "Hf", "Hf", "Hf", "Hf", "Hf", "Hf", "Hf", "Hf", "Hf", "Hf", "Hf", "Hf", "Hf", "Hf", "Hf", "Hf", "Hf", "Hf", "Hf", "Hf", "Hf", "Hf", "Hf", "Hf", "Hf", "Hf", "Hf", "Hf", "Hf", "Hf", "Hf", "Hf", "Hf", "Hf", "Hf", "Hf", "Hf", "Hf", "Hf", "Hf", "Hf", "Hf"], "cartesian_positions_angstrom": [[-3.521, 7.189, -18.292], [-5.724, 4.753, -18.071], [-7.156, 10.953, -18.12], [-1.93, 1.235, -18.179], [0.354, 3.493, -18.183], [-9.312, 8.74, -18.09], [-0.154, 1.765, -16.229], [-3.269, 3.732, -16.345], [-7.127, 6.966, -16.289], [-1.672, 6.874, -15.926], [-8.856, 12.566, -16.079], [-4.536, 6.078, -15.923], [-4.534, 9.079, -16.083], [-10.969, 10.519, -16.007], [-10.391, 7.499, -15.617], [0.816, 5.237, -15.626], [-8.001, 9.735, -15.434], [-2.439, 8.649, -14.028], [2.551, 3.728, -14.332], [-6.163, 8.326, -13.941], [-10.015, 9.358, -13.724], [-1.941, 4.743, -13.844], [-4.062, 6.805, -13.389], [-8.471, 6.534, -13.524], [0.392, 7.194, -13.5], [-7.31, 11.459, -12.974], [2.156, 2.413, -11.97], [-0.396, 2.21, -11.094], [-9.356, 6.692, -10.936], [-4.89, 6.617, -10.815], [-0.465, 6.782, -10.928], [-8.926, 11.399, -10.683], [0.06, 4.446, -9.433], [-4.349, 4.335, -9.188], [-4.401, 8.966, -9.276], [-8.898, 8.944, -9.282], [0.042, 0.274, -9.121], [-11.172, 9.021, -7.778], [-6.71, 4.491, -7.78], [-6.693, 8.987, -7.786], [2.212, 4.508, -7.799], [-2.143, 4.5, -7.777], [-6.75, 11.252, -6.324], [-2.25, 6.751, -6.324], [-6.75, 6.751, -6.324], [-11.251, 11.252, -6.324], [-2.25, 2.25, -6.324], [-9.0, 6.751, -4.631], [0.0, 6.751, -4.631], [-4.5, 6.751, -4.631], [-9.0, 11.252, -4.631], [0.0, 2.25, -4.631], [-9.0, 9.002, -2.94], [-4.5, 4.501, -2.94], [-4.5, 9.002, -2.94], [0.0, 0.0, -2.94], [0.0, 4.501, -2.94], [-11.251, 9.002, -1.47], [-6.75, 4.501, -1.47], [-6.75, 9.002, -1.47], [2.25, 4.501, -1.47], [-2.25, 4.501, -1.47], [-6.75, 11.252, 0.0], [-2.25, 6.751, 0.0], [-6.75, 6.751, 0.0], [-11.251, 11.252, 0.0], [-2.25, 2.25, 0.0], [-9.0, 6.751, 1.693], [0.0, 6.751, 1.693], [-4.5, 6.751, 1.693], [-9.0, 11.252, 1.693], [0.0, 2.25, 1.693], [-9.0, 9.002, 3.384], [-4.5, 4.501, 3.384], [-4.5, 9.002, 3.384], [0.0, 0.0, 3.384], [0.0, 4.501, 3.384], [-11.251, 9.002, 4.854], [-6.75, 4.501, 4.854], [-6.75, 9.002, 4.854], [2.25, 4.501, 4.854], [-2.25, 4.501, 4.854], [-6.75, 11.252, 6.324], [-2.25, 6.751, 6.324], [-6.75, 6.751, 6.324], [-11.251, 11.252, 6.324], [-2.25, 2.25, 6.324], [-9.017, 6.571, 8.028], [-0.093, 6.902, 8.193], [-4.49, 6.508, 8.005], [-8.995, 10.853, 7.945], [0.02, 2.301, 7.972], [-12.392, 8.355, 9.487], [-4.193, 8.687, 9.814], [-0.319, 4.635, 9.843], [-9.007, 8.679, 10.054], [-1.157, 7.464, 10.852], [0.469, 1.887, 10.736], [-1.987, 1.276, 10.922], [-6.998, 6.74, 10.997], [-6.581, 10.791, 11.088], [-3.292, 4.981, 11.467], [-10.633, 11.475, 11.305], [-4.91, 6.94, 12.502], [-11.188, 8.719, 12.281], [-2.919, 9.247, 12.69], [-1.415, 3.289, 12.702], [0.748, 5.336, 12.767], [-8.658, 10.614, 12.688], [3.858, 4.67, 13.192], [-8.131, 7.681, 13.328], [-2.08, 6.257, 13.573], [-5.792, 9.909, 13.474], [-4.454, 3.882, 13.578], [1.437, 2.392, 13.599], [-6.226, 5.873, 15.273], [-2.513, 2.078, 15.339], [-7.736, 11.969, 15.202], [-3.983, 8.066, 15.296], [-10.017, 9.592, 15.237], [-0.311, 4.38, 15.418], [-9.237, 6.573, 16.127], [0.47, 1.384, 16.223], [-3.285, 5.094, 16.176], [-7.049, 8.908, 16.084], [2.706, 3.605, 16.138], [-0.998, 7.369, 16.239], [-11.123, 8.471, 18.005], [-1.405, 3.226, 18.116], [-5.149, 6.963, 18.0], [-8.896, 10.767, 17.974], [0.861, 5.471, 18.094], [-2.898, 9.232, 18.031], [-8.16, 7.736, 18.823], [1.624, 2.464, 18.902], [-2.098, 6.178, 18.909], [-5.963, 9.94, 18.808], [3.845, 4.722, 18.844], [-4.455, 4.014, 18.945], [-9.886, 9.658, 20.804], [-0.212, 4.338, 20.936], [-4.007, 8.067, 20.57], [-7.753, 11.924, 20.658], [-2.502, 2.123, 20.828], [-6.254, 5.887, 20.913]]}}], "notes_on_the_results": {"notes": ["in cells 1, 2, 3 and 4 the two interfaces together are rich in the semiconductor's anions, as the search could choose among a face's endings and add atoms; a real contact with fewer to draw on could have another barrier", "at electron barriers under 0.14 eV the Fermi level is inside r²SCAN's own conduction band, whose electrons may hold the barrier up", "in 1 of its 4 cells the two crystals have mixed, so the interface isn't abrupt: the barrier there is that of the mixed layer found, and not of the contact's own crystal and face, and the interface energy includes the heat of that reaction, as far as this thin cell and short search let it go", "the search could add or remove atoms at the chemical potentials given, as if from a reservoir, and the interface energy includes what that gained; had the two crystals been their only source, with pure elements left over or the alloy's proportions shifted, the same cells would give 0.03 J/m², or less if those elements reacted in turn", "along (001) this ordered alloy is a stack of pure planes, and the search tried only three of each face's four endings, so which parent compound's layer meets the contact, and a surplus of up to a plane, may come from that limit or from only a slight preference"]}, "run_times": ["structure search with the learned potential PET-MAD, 4 runs (84 to 173 atoms): 363 to 844 s each on 16 vCPUs (AMD EPYC, Intel Xeon).", "r²SCAN relaxation in our DFT code, 3 runs (84 to 149 atoms): 219 to 618 s each on 16 vCPUs (AMD EPYC).", "r²SCAN single point in our DFT code (84 atoms): 903 s on 16 vCPUs (AMD EPYC).", "r²SCAN single point in our DFT code, 3 runs (145 to 173 atoms): 407 to 641 s each on 60 vCPUs (AMD EPYC, Intel Xeon).", "r²SCAN relaxation in our DFT code (173 atoms): 1,170 s on 60 vCPUs (Intel Xeon)."]}